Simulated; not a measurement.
{"formula": "GeSbSe", "space_group": "Pnna", "property": "electric field gradients and quadrupole couplings", "method": {"name": "r²SCAN+rVV10", "program": "dft", "known_error": "In our tests on 74 crystals, 83 quadrupole couplings of various elements lay typically 10% from the measured ones, and within 25% four times in five, though small ones can be far off."}, "notes": ["The gradients are for atoms at rest. Vzz is the tensor's principal value of largest size. A coupling is the size of eQVzz/h, for the isotope's tabulated quadrupole moment Q (Stone, IAEA, INDC(NDS)-0833, 2021). A site's number counts its element's sites in the structure's order.", "Spin–orbit coupling is left out, which can move the gradients at and beside Sb. In our tests it moved some heavy elements' by next to nothing, and Bi's in Bi₂Se₃ by over half.", "The remaining notes are on the crystal's structure and ground state.", "The gap in r²SCAN+rVV10 is typically 20 to 30% too narrow, by our tests."], "caution": "Some of these results are doubtful; see the notes after them.", "structure": {"cell": {"a": 5.364, "b": 10.746, "c": 12.353}, "sites": [["Ge", "4c", 0.25, 0, 0.2419], ["Ge", "4d", 0.68, 0.25, 0.25], ["Sb", "8e", 0.0741, 0.5995, 0.8819], ["Se", "8e", 0.075, 0.6464, 0.3803]], "relaxed_in": "r²SCAN+rVV10", "starting_structure": "a guess, made by putting other elements into another crystal's structure, and relaxing or resizing it with learned potentials"}, "values": {"sites": {"Ge1": {"Vzz_1e21_V_per_m2": -4.01, "asymmetry": 1.0, "isotope": "73Ge", "quadrupole_coupling_size_MHz": 19.0, "highest_NQR_line_MHz": 2.89}, "Ge2": {"Vzz_1e21_V_per_m2": -5.2, "asymmetry": 0.66, "isotope": "73Ge", "quadrupole_coupling_size_MHz": 24.7, "highest_NQR_line_MHz": 3.96}, "Sb": {"Vzz_1e21_V_per_m2": -19.4, "asymmetry": 0.24, "Vzz_axis": "at 63° to its shortest bond (to Ge)", "isotope": "121Sb", "quadrupole_coupling_size_MHz": 255, "highest_NQR_line_MHz": 75.7}, "Se": {"Vzz_1e21_V_per_m2": -36.9, "asymmetry": 0.37}}}, "ground_state": {"method": "r²SCAN+rVV10", "program": "dft", "energy_above_hull_meV_per_atom": 14, "magnetic_order": "none"}, "notes_on_the_results": {"notes": ["By Löwdin's projections, Sb's p orbital along the axis of Vzz holds 1.23 electrons, and the two across it 0.96 each on average. These counts move charge from anions to cations, so they compare only between sites with like neighbours, and to about 0.03 electron. In our tests such counts followed large changes of a gradient, but not always those of about 10%.", "Where the asymmetry is near 1, Vzz's sign and axis say little."]}, "run_times": {"this_property": ["r²SCAN+rVV10 single point with electric field gradients (24 atoms, 60 k-points): 21 s on 16 vCPUs (AMD EPYC).", "r²SCAN+rVV10 single point (24 atoms, 60 k-points): 36 s on 16 vCPUs (AMD EPYC).", "Together these used 15 vCPU-minutes."]}}